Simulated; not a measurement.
{"formula": "TiIrZn3", "space_group": "P2_1/m", "property": "optical response and colour of a metal", "method": {"name": "r²SCAN", "program": "dft", "known_error": "In our tests on 21 metals, its reflectance near 633 nm missed the measured one by 4 percentage points in the median, but by 19 to 28 in copper, TiN and AuAl₂, and in an earlier test by 38 in VN."}, "notes": ["The spectrum is that of independent particles, without local fields or spin–orbit coupling. The free electrons' damping isn't calculated, but taken as 0.1 eV. The transitions between bands are smeared by 0.1 eV, and their lifetimes, which would smooth peaks and dips, are left out.", "A reflectance is a flat surface's at normal incidence, and the colour is that of its mirror reflection in daylight. They and ε are means over polarisations. The film is free-standing and has that mean ε, and the sunlight is AM1.5G. The sphere is far smaller than the wavelength, and a value for a range is a mean over photon energy.", "The lowest plasmon is taken as the first energy at which ε₁ rises through zero with an ε₂ under 2, or under 5 if that zero is sharp. The strongest peak of energy loss can lie far higher. Over 8 eV ε₁ often grazes zero, so the plasmon can be many eV wide, and another zero could have counted. Its energy hasn't been tested against measurement."], "values": {"unscreened_plasma_energy_of_free_electrons_eV": 3.72, "least_unscreened_plasma_energy_over_polarisations_eV": 3.52, "polarisation_of_plasmon_and_onset": "none, as they are those of the mean ε", "lowest_plasmon_eV": 13.83, "interband_onset_eV": null, "reflectance_percent": {"450 nm": 54, "550 nm": 56, "633 nm": 58, "650 nm": 58}, "permittivity_at_633_nm": {"ε1": 0.92, "ε2": 26}, "interband_ε2": {"0.5 eV": 51, "0.75 eV": 47, "1 eV": 43, "1.25 eV": 41, "1.5 eV": 33, "2 eV": 26, "3 eV": 20, "5 eV": 9.2}, "colour_CIELAB": {"L*": 80, "a*": 0, "b*": 2, "C*": 2}, "sunlight_absorbed_by_an_opaque_piece_percent": 40, "daylight_through_a_10_nm_film_percent": 18, "width_of_hyperbolic_range_eV": 0.0, "absorption_of_a_small_sphere_in_water_um2_per_um3": {"400 to 700 nm": 12, "700 to 1350 nm": 4.0}, "mean_interband_ε2_from_800_to_2500_nm": 43}, "structure": {"cell": {"a": 4.661, "b": 4.952, "c": 6.522, "beta": 96.24}, "sites": [["Ti", "2e", 0.1251, 0.25, 0.3749], ["Ir", "2e", 0.6751, 0.25, 0.5455], ["Zn", "2e", 0.9122, 0.25, 0.9244], ["Zn", "4f", 0.3751, 0.0026, 0.8079]], "relaxed_in": "r²SCAN", "starting_structure": "a calculated one from the Alexandria database"}, "ground_state": {"method": "r²SCAN", "program": "dft", "energy_above_hull_meV_per_atom": 70, "magnetic_order": "none"}, "notes_on_the_results": {"notes": ["The free electrons' plasma energy is 3.72 eV (3.8 along b, 3.8 at 11° from a and 3.5 at 17° from c). The mean ε₁ first rises through zero at 0.63 eV, but with an ε₂ of 51 that is too damped to count as a plasmon. The lowest zero that is sharp, or has little loss, is the plasmon at 13.83 eV.", "The mean ε₂ of the transitions between bands is already over 1 at 0.3 eV, the lowest energy that is looked at, so no onset is given. A clear window, in which it stays under 1 just above the plasmon, is looked for only where the plasmon lies under 5 eV.", "At 633 nm, by axis, ε is −4.0 + 25i at 27° from c, −0.70 + 25i along b and 7.4 + 29i at 33° from a. Depending on the polarisation, the reflectance runs from 57 to 60%, a contrast of 3 points.", "The absorption of a small sphere of it in water has no strong, clear peak between 0.5 and 5 eV, but rises to 55 μm² per μm³ by 5 eV. The sphere's plasmon needs ε₁ near −3.5 and a small ε₂.", "From 0.47 eV to 2.79 eV, ε₁ is negative for one polarisation and positive for another. But to count as hyperbolic it has to be larger in size than ε₂ in both, and no such range is 0.05 eV wide. Within that stretch it comes nearest at 0.65 eV, where ε is −16 + 53i nearly perpendicular to the bc plane and 14 + 49i at 4° from c."]}, "run_times": {"this_property": ["r²SCAN single point with independent-particle optics (10 atoms, 400 k-points, 200-point k-mesh for the optics, 133 bands, k·p interpolation between the k-points): 3.9 min on 4 vCPUs (Intel Xeon)."]}}